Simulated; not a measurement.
{"series": "WSSe (S–W–Se from the bottom) on one layer, parallel, on a common lattice", "what_changes": "the lower layer", "about": "These values are gathered from the members' own records, and the series may have further members that aren't given here. A pair of members is compared in the methods that have both. The methods disagree on it if two put it in opposite orders, each by more than any stated margin, and it's otherwise too close to tell if one is within that margin. Signs are counted likewise. A percentage is null where the mean size is within the margin. Agreement between methods doesn't show that they're right.", "quantities": [{"quantity": "the size of the change in the potential's step between the two hollow stackings, in mV", "methods_and_checks": ["Plane-wave PAW DFT in VASP, for free-standing layers with static nuclei, each in its method's own structure. Any values in HSE06 or the RPA are instead single points on the r²SCAN+rVV10 structures. Each layer's type of structure is assumed, and it may never have been made in that form. r²SCAN+rVV10's steps are 10% off measured ones in bilayers and 20% in thicker stacks, for BN and dichalcogenides. It puts MoS₂'s above those of WS₂, MoSe₂ and WSe₂, where the one study of all four puts it lowest. Barriers, binding energies and gaps weren't checked against measurements, and the one wall's width that was is 51% too large. "], "members": [{"member": "MoSSe (Se–Mo–S from the bottom)", "r²SCAN+rVV10": 128.0, "LDA": 196.6, "HSE06-D3(BJ)": 116.0}, {"member": "MoSSe (S–Mo–Se from the bottom)", "r²SCAN+rVV10": 102.7, "LDA": 151.2, "HSE06-D3(BJ)": 95.5}, {"member": "MoSe₂", "r²SCAN+rVV10": 112.4, "LDA": 166.2, "HSE06-D3(BJ)": 104.3}, {"member": "WSSe (Se–W–S from the bottom)", "r²SCAN+rVV10": 126.5, "LDA": 191.3, "HSE06-D3(BJ)": 113.9}, {"member": "WSSe (S–W–Se from the bottom)", "r²SCAN+rVV10": 102.7, "LDA": 150.6, "HSE06-D3(BJ)": 94.5}, {"member": "WSe₂", "r²SCAN+rVV10": 112.7, "LDA": 164.7, "HSE06-D3(BJ)": 103.8}], "agreement": {"margin": 1.0, "all methods": {"on_each_member's_sign": {"agree": 6, "disagree": 0}, "on_each_pair's_order": {"agree": 13, "disagree": 0, "too_close_to_tell": 2}}, "LDA against r²SCAN+rVV10": {"on_each_member's_sign": {"agree": 6, "disagree": 0}, "on_each_pair's_order": {"agree": 13, "disagree": 0, "too_close_to_tell": 2}, "mean_difference": 55.9, "mean_absolute_difference_as_percent_of_the_mean_size": 49.0, "mean_absolute_difference_in_changes_between_members_as_percent_of_their_mean_size": 77.8}, "HSE06-D3(BJ) against r²SCAN+rVV10": {"on_each_member's_sign": {"agree": 6, "disagree": 0}, "on_each_pair's_order": {"agree": 13, "disagree": 0, "too_close_to_tell": 2}, "mean_difference": -9.5, "mean_absolute_difference_as_percent_of_the_mean_size": 8.3, "mean_absolute_difference_in_changes_between_members_as_percent_of_their_mean_size": 19.9}}}, {"quantity": "the barrier to sliding out of the lower hollow, in meV per cell"}, {"quantity": "the binding energy, in meV/Å²"}, {"quantity": "the spacing in the lower hollow, in Å", "methods_and_checks": ["Plane-wave PAW DFT in VASP, for free-standing layers with static nuclei, each in its method's own structure. Any values in HSE06 or the RPA are instead single points on the r²SCAN+rVV10 structures. Each layer's type of structure is assumed, and it may never have been made in that form. r²SCAN+rVV10's steps are 10% off measured ones in bilayers and 20% in thicker stacks, for BN and dichalcogenides. It puts MoS₂'s above those of WS₂, MoSe₂ and WSe₂, where the one study of all four puts it lowest. Barriers, binding energies and gaps weren't checked against measurements, and the one wall's width that was is 51% too large. "], "members": [{"member": "MoSSe (Se–Mo–S from the bottom)", "r²SCAN+rVV10": 3.083, "LDA": 2.862}, {"member": "MoSSe (S–Mo–Se from the bottom)", "r²SCAN+rVV10": 3.182, "LDA": 2.963}, {"member": "MoSe₂", "r²SCAN+rVV10": 3.167, "LDA": 2.941}, {"member": "WSSe (Se–W–S from the bottom)", "r²SCAN+rVV10": 3.098, "LDA": 2.89}, {"member": "WSSe (S–W–Se from the bottom)", "r²SCAN+rVV10": 3.189, "LDA": 2.972}, {"member": "WSe₂", "r²SCAN+rVV10": 3.168, "LDA": 2.948}], "agreement": {"margin": 0.005, "all methods": {"on_each_member's_sign": {"agree": 6, "disagree": 0}, "on_each_pair's_order": {"agree": 13, "disagree": 0, "too_close_to_tell": 2}}, "LDA against r²SCAN+rVV10": {"on_each_member's_sign": {"agree": 6, "disagree": 0}, "on_each_pair's_order": {"agree": 14, "disagree": 0, "too_close_to_tell": 1}, "mean_difference": -0.218, "mean_absolute_difference_as_percent_of_the_mean_size": 6.9, "mean_absolute_difference_in_changes_between_members_as_percent_of_their_mean_size": 13.2}}}, {"quantity": "the gap in the hollow that is lower in r²SCAN+rVV10, in eV", "methods_and_checks": ["Plane-wave PAW DFT in VASP, for free-standing layers with static nuclei, each in its method's own structure. Any values in HSE06 or the RPA are instead single points on the r²SCAN+rVV10 structures. Each layer's type of structure is assumed, and it may never have been made in that form. r²SCAN+rVV10's steps are 10% off measured ones in bilayers and 20% in thicker stacks, for BN and dichalcogenides. It puts MoS₂'s above those of WS₂, MoSe₂ and WSe₂, where the one study of all four puts it lowest. Barriers, binding energies and gaps weren't checked against measurements, and the one wall's width that was is 51% too large. "], "members": [{"member": "MoSSe (Se–Mo–S from the bottom)", "r²SCAN+rVV10": 1.015, "LDA": 0.872, "HSE06": 1.396}, {"member": "MoSSe (S–Mo–Se from the bottom)", "r²SCAN+rVV10": 1.228, "LDA": 1.095, "HSE06": 1.603}, {"member": "MoSe₂", "r²SCAN+rVV10": 1.122, "LDA": 1.042, "HSE06": 1.487}, {"member": "WSSe (Se–W–S from the bottom)", "r²SCAN+rVV10": 1.255, "LDA": 0.979, "HSE06": 1.651}, {"member": "WSSe (S–W–Se from the bottom)", "r²SCAN+rVV10": 1.103, "LDA": 1.082, "HSE06": 1.452}, {"member": "WSe₂", "r²SCAN+rVV10": 1.049, "LDA": 1.042, "HSE06": 1.353}], "agreement": {"margin": 0.02, "all methods": {"on_each_member's_sign": {"agree": 6, "disagree": 0}, "on_each_pair's_order": {"agree": 5, "disagree": 7, "too_close_to_tell": 3}}, "LDA against r²SCAN+rVV10": {"on_each_member's_sign": {"agree": 6, "disagree": 0}, "on_each_pair's_order": {"agree": 8, "disagree": 4, "too_close_to_tell": 3}, "mean_difference": -0.11, "mean_absolute_difference_as_percent_of_the_mean_size": 9.7, "mean_absolute_difference_in_changes_between_members_as_percent_of_their_mean_size": 100.5}, "HSE06 against r²SCAN+rVV10": {"on_each_member's_sign": {"agree": 6, "disagree": 0}, "on_each_pair's_order": {"agree": 13, "disagree": 1, "too_close_to_tell": 1}, "mean_difference": 0.362, "mean_absolute_difference_as_percent_of_the_mean_size": 32.0, "mean_absolute_difference_in_changes_between_members_as_percent_of_their_mean_size": 32.2}}}]}